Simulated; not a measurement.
{"formula": "Ba8SbP4", "space_group": "C2/m", "property": "magnetic moments under pressure", "method": {"name": "r²SCAN+rVV10, from cells of slightly less and more volume with the shape and atoms relaxed, at 0 K", "program": "dft", "known_error": "In our tests of r²SCAN on three strongly magnetic metals, the net moment's fall with pressure was within 12% of the measured one in two of them, but three times too small in YFe₂, and in 29 crystals whose d ln m/d ln V was 1 or more, another meta-GGA found no magnetic order in half, and typically differed by a factor of two in the rest."}, "notes": ["The values leave out spin–orbit coupling."], "caution": "Some of these results are doubtful; see the notes after them.", "structure": {"cell": {"a": 16.268, "b": 9.307, "c": 11.24, "beta": 133.54}, "sites": [["Ba", "4i", 0.0037, 0, 0.3154], ["Ba", "4i", 0.4739, 0, 0.2814], ["Ba", "8j", 0.2318, 0.2281, 0.2929], ["Sb", "2a", 0, 0, 0], ["P", "4h", 0, 0.2604, 0.5], ["P", "4i", 0.277, 0, 0.5512]], "relaxed_in": "r²SCAN+rVV10", "starting_structure": "a calculated one from the Alexandria database"}, "values": {"log_moment_slope_with_log_volume": -0.65, "hydrostatic_bulk_modulus_GPa": 17.5}, "ground_state": {"method": "r²SCAN+rVV10", "program": "dft", "energy_above_hull_meV_per_atom": 111, "magnetic_order": "ferromagnetic", "kind_of_order_is_decided_in_this_method": false}, "notes_on_the_results": {"notes": ["With 2% less and more volume (steps of 0.02 in ln V), and the shape and atoms relaxed, in the same magnetic order, the pressure changes by +0.36 and −0.34 GPa, which is a bulk modulus of 17.5 GPa. Each 1% of volume changes a by 0.23%, b by 0.26% and c by 0.51%, and the angles too.", "The integral of the spin density's size, which is 0.07 μB per atom, changes by +1.20% when squeezed and by −1.40% when stretched, so d ln m/d ln V is −0.65. The net moment changes by +0.011 and −0.013 μB per formula unit.", "Its elastic constants didn't settle whether the structure is mechanically stable, and these results are for it with its symmetry kept.", "The remaining notes are on the crystal's structure and ground state.", "The magnetic order is undecided, since a rougher run with opposed spins, which are slight within the atomic spheres, ended near or below parallel spins and wasn't followed up. DFT often gives a metal weak moments that the real one lacks, so this one's may not be real."]}, "run_times": {"this_property": ["r²SCAN+rVV10 relaxation in a fixed cell, 7 runs (13 atoms, 162 k-points, spin-polarised): from 42 s (1 step) to 3.4 min (4 steps) on 16 vCPUs (Intel Xeon), summing to 12 min."]}}